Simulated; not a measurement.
{"formula": "Zr3Ru4Zn", "space_group": "P4/mmm", "property": "Bader charges", "method": {"name": "r²SCAN, with Bader's analysis of the density", "program": "our DFT code", "known_error": "In our tests on over 100 crystals, our DFT code's and VASP's mean charges of an element differed by 0.01 e in the median, and by about 0.3 e at most, in perchlorates, where our DFT code's match a calculation with all the electrons."}, "notes": ["Sites are numbered by element in the order of the structure's list, and are given only where an element's atoms differ by 0.05 e or more.", "A Bader charge is not an oxidation state: in a salt it's usually smaller, and in an alloy it also counts how the atoms share the space.", "Our own script averages the atoms' charges, and gives any maximum of the density on a bond between two like atoms of a non-metal or metalloid to those atoms.", "Electrons between the atoms, as in an electride, count as an atom's unless the density has a maximum there."], "values": {"mean_charges_e": {"Zr": 1.55, "Ru": -1.21, "Zn": 0.2}, "charges_of_unlike_sites_e": {"Ru1": -1.48, "Ru2": -0.95}, "mean_basin_volumes_Å3": {"Zr": 12.8, "Ru": 20.1, "Zn": 12.0}}, "structure": {"cell": {"a": 3.237, "c": 12.462}, "sites": [["Zr", "1a", 0, 0, 0], ["Zr", "2g", 0, 0, 0.2661], ["Ru", "2h", 0.5, 0.5, 0.1292], ["Ru", "2h", 0.5, 0.5, 0.388], ["Zn", "1b", 0, 0, 0.5]], "relaxed_in": "r²SCAN", "starting_structure": "a calculated one from the Alexandria database"}, "ground_state": {"method": "r²SCAN", "program": "our DFT code", "energy_above_hull_meV_per_atom": 22, "magnetic_order": "none"}, "notes_on_the_results": {"notes": ["The remaining notes are on the crystal's structure and ground state.", "Another structure of this formula, one built by analogy with a form of Zr₃Ru₄In, in space group R-3m, lies 20 meV per atom below the crystal."]}, "run_times": {"this_property": ["Our DFT code, r²SCAN single point with Bader charges (8 atoms, 676 k-points): 15 s on 4 vCPUs (AMD EPYC)."]}}